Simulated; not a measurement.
{"formula": "BaPd5Sb2", "space_group": "Immm", "property": "electric field gradients and quadrupole couplings", "method": {"name": "r²SCAN", "program": "our DFT code", "known_error": "In our tests on 74 crystals, 83 quadrupole couplings of various elements lay typically 10% from the measured ones, and within 25% four times in five, though small ones can be far off."}, "notes": ["The gradients are for atoms at rest. Vzz is the tensor's principal value of largest size. A coupling is the size of eQVzz/h, for the isotope's tabulated quadrupole moment Q (Stone, IAEA, INDC(NDS)-0833, 2021). A site's number counts its element's sites in the structure's order.", "Spin–orbit coupling is left out, which can move the gradients at and beside Sb. In our tests it moved some heavy elements' by next to nothing, and Bi's in Bi₂Se₃ by over half."], "caution": "Some of these results are doubtful; see the notes after them.", "values": {"sites": {"Ba": {"Vzz_1e21_V_per_m2": -3.34, "asymmetry": 0.01, "isotope": "137Ba", "quadrupole_coupling_size_MHz": 19.1, "highest_NQR_line_MHz": 9.54}, "Pd1": {"Vzz_1e21_V_per_m2": 3.72, "asymmetry": 1.0, "isotope": "105Pd", "quadrupole_coupling_size_MHz": 59.4, "highest_NQR_line_MHz": 15.7}, "Pd2": {"Vzz_1e21_V_per_m2": -3.86, "asymmetry": 0.14, "isotope": "105Pd", "quadrupole_coupling_size_MHz": 61.7, "highest_NQR_line_MHz": 18.4}, "Sb": {"Vzz_1e21_V_per_m2": -18.7, "asymmetry": 0.84, "Vzz_axis": "along c (towards a neighbouring Pd)", "isotope": "121Sb", "quadrupole_coupling_size_MHz": 245, "highest_NQR_line_MHz": 66.6}}}, "structure": {"cell": {"a": 4.28, "b": 7.292, "c": 10.73}, "sites": [["Ba", "2a", 0, 0, 0], ["Pd", "2d", 0.5, 0, 0.5], ["Pd", "8l", 0, 0.1872, 0.3604], ["Sb", "4j", 0.5, 0, 0.2602]], "relaxed_in": "r²SCAN", "starting_structure": "a calculated one from the Alexandria database"}, "ground_state": {"method": "r²SCAN", "program": "our DFT code", "energy_above_hull_meV_per_atom": 68, "magnetic_order": "none"}, "notes_on_the_results": {"notes": ["By Löwdin's projections, Sb's p orbital along the axis of Vzz holds 1.24 electrons, and the two across it 1.09 each on average. These counts move charge from anions to cations, so they compare only between sites with like neighbours, and to about 0.03 electron. In our tests an imbalance of under 0.2 electron followed the gradient poorly.", "The gradient at Pd1 and Pd2 is what is left of large parts that cancel. In our repeats of gradients over 0.3 × 10²¹ V/m² that passed our other checks, our DFT code's and VASP's sizes differed by over a quarter at 3 of 36 sites of Pd and 12 of 55 of Pt.", "At Ba, Pd1 and Pd2, a coarser mesh of k-points may change the gradient by up to a quarter, or by 0.04 × 10²¹ V/m² where it is small.", "Where the asymmetry is near 1, Vzz's sign and axis say little."]}, "run_times": {"this_property": ["Our DFT code, r²SCAN single point with electric field gradients, 2 runs (8 atoms): 14 s (1,080 k-points) and 20 s (2,400 k-points) on 16 vCPUs (AMD EPYC).", "Our DFT code, r²SCAN single point (8 atoms, 540 k-points): 33 s on 4 vCPUs (AMD EPYC).", "Together these used 11 vCPU-minutes."]}}